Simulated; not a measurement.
{"film": "amorphous In–Ga–Zn oxide (In:Ga:Zn = 1:1:4)", "defect": "two H in an oxygen vacancy", "method": "Plane-wave PAW DFT in VASP 6.6.1, with the potentials In_d, Ga_d_GW, Zn, O and H, at 450 eV, in a periodic amorphous cell of about 72 metal atoms, made self-consistent at the one k-point (¼, ¼, ¼). Each run begins with a rough one in PBEsol, which in a charged cell gives a BRMIX warning, as it starts from neutral atoms. Every run is a single point at a structure that r²SCAN relaxed in our DFT code, in a cell that a learned potential had quenched. A defect's structure is a minimum from a search about one site. It needn't be the lowest there, nor its charge the stable one. The cell has one defect for about 100 O, and a uniform background cancels any charge. Its O are matched to the perfect film's by the least movement, which also names any vacant site, and a distance from the defect is from the nearest of that site and its H. r²SCAN and LAK are meta-GGAs, and HSE06 is a screened hybrid. A shift is a core electron's binding energy, as XPS sees it, less its element's mean in the perfect cell. An initial-state shift has no hole, and is that of the depth of r²SCAN's 1s level, for the metals too. A shift with the hole comes from the cost in total energy of taking an electron from one atom's O 1s, In 3d, Ga 2p or Zn 2p shell and out of the cell, while the valence electrons relax, without spin, and the atoms and the other core electrons are held. That cost less the 1s level's depth is set against its mean over eight O, or two atoms of that metal, drawn at random from the perfect cell, and the difference is added to the initial-state shift. A defect's cell is aligned with the perfect one on the levels of the half of the atoms that lie furthest from the defect. The atoms described are any hydroxyl's O, the nearest metal to any H on metal and, where electrons are trapped, the nearby metal or pair of metals whose spheres gain most s electrons in r²SCAN. Beside an H, those must also match the metals that hold the electrons in our DFT code. If that leaves no O or no metal, the most changed one is added, which is that within 4 Å whose 1s level the defect moves most, up or down. In, Ga and Zn count as bonded to O within 2.65, 2.35 and 2.5 Å, and to H within 2.45, 2.2 and 2.25, and H to O within 1.3.", "film's_making": "The film is modelled by 6 cubic, periodic and stoichiometric cells of 156 atoms, with no surface and no hydrogen of their own. A learned potential cooled each from a melt, at 10 K/ps from 1,900 to 700 K, at no pressure. 2 more of this film's cells were dropped for beginning to crystallise. r²SCAN relaxed the cells to zero pressure, though a cube keeps a shear stress of about 1 GPa, and aged them: it put a vacancy (neutral, and +2) or a proton at each O, or a hydride beside each metal atom, relaxed, undid that and relaxed again, and kept any form that was over 0.04 eV lower with no O–O or metal–metal bond. A wider search can still find lower ones. A sputtered or ALD film isn't made so, and its structure may differ.", "known_errors": "An initial-state shift can have the wrong sign beside a defect: in our first 450 or so defects, r²SCAN's hole added 0.4 to 1.0 eV at a hydroxyl, and took 0.3 to 1.0 eV from a metal with trapped electrons, 0.2 ± 0.1 from a hydride's metal and 0.1 ± 0.2 from an O beside a vacancy. Beside a charged defect that was alone, with no free carriers, the shifts would be roughly 0.2 eV higher for each positive charge and lower for each negative one, which can be 100% of them, and that isn't added. The few drawn atoms leave the zero of the shifts with a hole unsure by about 0.04 eV, or 8% of a shift of 0.5 eV. In five defects' cells, a cutoff of 600 eV or four k-points moved r²SCAN's shifts by at most 0.01 eV, or 2% of their mean size. Between gases, such shifts were within about 5% of those of PySCF with all electrons, though each metal had only two or three gases. No larger cell was tried, and no second code has repeated a film.", "lab_check": "Against hydroxyls' measured O 1s shifts in eight crystalline hydroxides and oxyhydroxides, r²SCAN's were 14% (0.16 eV) off on average, mostly too small, which passes our bar of 25%. LAK's and HSE06's were 12% off. In amorphous InGaZnO₄, ZnGa₂O₄ and ZnAl₂O₄, seven separations of O 1s from a metal's line, less the same in that metal's own oxide, were 92% (0.23 eV) off in r²SCAN, which misses that bar, though the sources themselves scatter by 0.1 to 0.3 eV. The shifts of metal–metal bonds in GaSe and InSe had the right sign and were 33% too small, but are too few for a test. No shift at a vacancy or a hydride was checked.", "series": "XPS shifts: pairs of H in oxygen vacancies in amorphous In–Ga–Zn oxide (In:Ga:Zn = 1:1:4)", "cell": {"name": "cell 5, site 107", "atoms_with_no_defect": "In12 Ga12 Zn48 O84", "side_Å": 12.55, "film's_density_g/cm³": 5.7}, "charge": "0", "hydrogen_is": "two H on metals", "metals_about_the_vacant_site_in_the_perfect_film": "InGaZn2", "atoms_within_4_Å_of_the_defect_or_described_below,_by_their_numbers_in_this_cell,_xyz_in_Å": "the vacant site: 0.00 -0.26 -0.31; H 155: 0.00 0.00 0.00; H 156: -1.32 -2.39 -0.25; Ga 15: -0.33 1.56 -0.31; In 3: -1.04 -1.79 -1.90; Zn 28: 0.34 -0.55 1.73; In 9: 0.37 -3.55 0.23; Zn 62: -2.44 -2.26 1.63; O 122: -0.42 -2.43 1.85; O 116: 1.09 -2.33 -1.37; Zn 68: 2.48 -0.93 -0.53; Zn 31: -2.74 -4.48 -0.88; O 124: -2.50 -3.31 -2.47; O 108: -0.83 -5.04 -0.50; O 153: -3.46 -3.70 0.90; O 95: -2.84 -0.63 -1.74; O 140: 2.19 -1.03 1.41; O 103: -2.15 1.79 -0.37; O 107: 0.45 2.65 0.97; O 87: -2.74 -0.42 1.37; O 85: 0.03 2.11 -2.07; O 146: 2.64 0.92 -1.15; O 111: -0.57 0.56 2.97; Ga 13: -3.21 0.30 -0.23; O 99: -0.56 -0.75 -3.57; Zn 61: -4.10 -2.07 -2.28; Zn 49: -0.35 2.57 2.75; In 1: 2.03 2.82 -1.96", "atoms": [{"line": "O 1s of atom 140", "is": "the most changed O within 4 Å", "neighbours_(and_how_many_O_each_metal_has)": "Zn at 1.93 Å (3 O), Zn at 1.96 Å (4 O), Zn at 1.97 Å (4 O), Zn at 2.13 Å (5 O)", "from_the_defect_Å": 2.8, "in_the_perfect_film": "Zn at 1.93 Å (4 O), Zn at 1.98 Å (5 O), Zn at 1.99 Å (4 O), Zn at 2.10 Å (5 O)", "moved_from_there_Å": 0.06, "initial-state_shift_in_r²SCAN_eV": 0.15, "of_which_the_change_from_the_perfect_film_eV": 0.2, "shift_with_the_hole_eV": {"r²SCAN": -0.01, "LAK": -0.04, "HSE06": -0.02}}, {"line": "Ga 2p of atom 15", "is": "the nearest metal to an H on metal", "neighbours": "O at 1.83, 1.85 and 1.87 Å; H at 1.63 Å; nearest metal Zn at 2.97 Å", "from_the_defect_Å": 1.63, "in_the_perfect_film": "O at 1.84, 1.84, 1.86 and 1.87 Å; nearest metal Zn at 2.97 Å", "moved_from_there_Å": 0.13, "initial-state_shift_in_r²SCAN_eV": 0.55, "of_which_the_change_from_the_perfect_film_eV": 0.45, "shift_with_the_hole_eV": {"r²SCAN": 0.32, "LAK": 0.34, "HSE06": 0.34}}, {"line": "In 3d of atom 3", "is": "the nearest metal to an H on metal", "neighbours": "O at 2.03, 2.15, 2.19 and 2.25 Å; H at 1.78 Å; nearest metal Zn at 3.00 Å", "from_the_defect_Å": 1.78, "in_the_perfect_film": "O at 2.05, 2.09, 2.14, 2.18 and 2.26 Å; nearest metal Zn at 3.07 Å", "moved_from_there_Å": 0.28, "initial-state_shift_in_r²SCAN_eV": 0.34, "of_which_the_change_from_the_perfect_film_eV": 0.05, "shift_with_the_hole_eV": {"r²SCAN": 0.13, "LAK": 0.12, "HSE06": 0.15}}], "other_atoms_within_4_Å": {"columns": "the atom (and its neighbours), its distance from the defect in Å, its initial-state shift in r²SCAN, and the change in that from the perfect film, in eV", "rows": ["Zn 28 (3 O and 1 H, was 4 O) 1.84 0.76 0.72", "In 9 (4 O and 1 H, was 4 O) 2.10 0.42 -0.11", "Zn 62 (4 O and 1 H, was 4 O) 2.19 0.03 0.00", "O 122 (In2Zn2) 2.28 0.35 -0.17", "O 116 (In2Zn2) 2.57 0.62 -0.18", "Zn 68 (4 O, was 5 O) 2.57 0.29 0.13", "Zn 31 (4 O) 2.60 -0.16 -0.07", "O 124 (InZn3) 2.68 0.17 -0.12", "O 108 (InGaZn) 2.70 0.11 -0.10", "O 153 (Zn4) 2.76 0.15 -0.05", "O 95 (InGaZn2, was InGaZn) 2.76 -0.21 -0.08", "O 103 (Ga2Zn) 2.82 -0.16 0.02", "O 107 (GaZn2) 2.86 0.04 -0.01", "O 87 (InGaZn) 2.92 -0.26 -0.01", "O 85 (InGaZn2) 2.95 0.41 0.11", "O 146 (InZn2) 3.01 -0.06 0.07", "O 111 (In2Zn2) 3.07 0.04 0.04", "Ga 13 (4 O) 3.24 -0.25 0.07", "O 99 (In2Zn2) 3.34 0.10 0.08", "Zn 61 (4 O) 3.46 -0.16 -0.02", "Zn 49 (4 O) 3.78 0.20 -0.01", "In 1 (5 O) 3.99 0.08 0.04"]}, "initial-state_shifts_in_r²SCAN_of_the_cell's_83_O": {"mean_change_from_the_perfect_film_of_the_14_within_4_Å_eV": -0.01, "greatest_eV": {"here": 0.85, "at_the_same_sites_in_the_perfect_film": 0.85}, "number_over_+0.8_eV": {"here": 1, "at_the_same_sites_in_the_perfect_film": 1}}, "mean_seconds_for_one_hole_on_16_vCPUs,_with_the_last_two_starting_from_r²SCAN's_orbitals": {"the start in PBEsol": 200, "r²SCAN": 306, "LAK": 353, "HSE06": 1961}, "run_times": ["r²SCAN ground state, with core levels and field gradients, in VASP, 2 runs (156 to 157 atoms): 455 to 602 s each on 16 vCPUs (AMD EPYC, Intel Xeon).", "single points with a core hole in r²SCAN, then LAK, then HSE06, in VASP, 3 runs (157 atoms): 2,007 to 3,363 s each on 16 vCPUs (AMD EPYC, Intel Xeon).", "LAK ground state, with core levels and field gradients, in VASP (157 atoms): 506 s on 16 vCPUs (Intel Xeon).", "HSE06 ground state, with core levels and field gradients, in VASP (157 atoms): 2,737 s on 16 vCPUs (AMD EPYC)."]}